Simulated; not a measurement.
{"material": "amorphous SiO₂/largely crystalline HfO₂ with an oxide layer of 50% Ba and 50% Po", "family": "dipole layers between amorphous silica and largely crystalline hafnia", "design": {"dopant": "Ba", "codopant": "Po", "share": 50}, "added_cations_1e14_per_cm2": {"Ba": 3.63, "Po": 3.63}, "method": "Learned potentials made this structure. NEP89 quenched the two films, and PET-MAD relaxed them, and then, with every mass set to 25 u, melted the middle of the stack at 5000 K, held it at 3200 K for 4.5 ps, cooled it to 1400 K in 9 ps and then to 100 K, and relaxed it. r²SCAN at 500 eV (PAW, Γ point, dipole correction) then relaxed it for up to 12 steps, towards 0.12 eV/Å. Atoms tagged 0 stayed where the potentials put them, and those tagged 2 moved as one body. The undoped stacks' and crystalline oxides' values were calculated beforehand in the DFT code, with the same PAW files. A threshold shift is the vacuum step of a blank, which is the same stack with a layer of HfO₂, less this stack's.", "check_against_measurements": "This method missed its check: for six elements, differences between mean shifts were 0.32 V off, where 0.25 was allowed and predicting no change gives 0.44. That supports a large change's direction, and not its size. The other quantities are unchecked. No measured shift was compared for Ba. No measured shift was compared for Po.", "limits": "There is no silicon channel, gate metal or fixed charge, and the layer was put at the interface by hand. The potentials have no explicit long-range electrostatics. PET-MAD's energies favour large dipoles more than r²SCAN's do, so it probably exaggerates differences between layers. The slab's free faces can set its gap. The melt's height is fixed by an assumed volume for each oxide, which the added thickness mostly repeats.", "note": "This is one small glass. Its step scatters from glass to glass by 0.6 to 1.2 V, depending on the layer, so only the mean of many is a prediction. A state's shares are as the DFT code divides it among the atoms, and another division would give other shares.", "zero_of_the_shifts": "The blank only adds HfO₂ to HfO₂, which should shift nothing, yet its vacuum step lies 0.26 ± 0.05 V from that of the stack with no layer, for an unknown cause. So the zero of these shifts is unsure by about that much, and those from the blank were mostly more negative than the measured ones.", "threshold_shift_of_all_cells_V": {"mean": -1.152, "standard_error": 0.073, "cells": 127, "mean_from_the_stack_with_no_layer": -0.888}, "r2SCAN": {"vacuum_step_hafnia_less_silica_eV": 0.008, "slab_gap_eV": 3.236, "highest_filled_state_shares": {"O": 0.95, "Si": 0.0, "Hf": 0.04, "Ba": 0.01, "Po": 0.01}, "lowest_empty_state_shares": {"O": 0.48, "Si": 0.04, "Hf": 0.02, "Ba": 0.01, "Po": 0.46}, "threshold_shift_V": -1.635, "largest_force_left_eV_per_angstrom": 0.514, "dopants": {"Ba": {"effective_coordination_number": 4.82, "oxygen_bond_angstrom": 2.688, "share_of_its_oxygens_on_Si": 0.43, "share_of_its_oxygens_on_Hf": 0.67}, "Po": {"effective_coordination_number": 3.8, "oxygen_bond_angstrom": 2.09, "share_of_its_oxygens_on_Si": 0.59, "share_of_its_oxygens_on_Hf": 0.59}}, "Si_O_Si_bridges": 39, "oxygens_on_one_Si": 18, "O_O_bonds": 0}, "structure_from_the_learned_potentials": {"cell_angstrom": [10.5, 10.5, 30.0], "elements": "O O O Si O Si Si Si O O O O O O Si O Si Si O O O O O O Si O Si O O Si Si Si O Si O O O Si Si O O O O O O O O Si O O O Si O Si O O O O O O Si O Si O Si O Si O Si O Si O O O O O O O Hf O O O O O O Hf Hf Hf O Hf O Hf O O Hf O O O O O O O O O O Hf O O Hf O O O O Hf O Hf Hf O O O O Hf O Hf O O Hf O O O Hf Hf O O Hf Hf Hf Hf O Hf Hf O O Hf O Ba O Ba Po O O O Po O Ba O O O Ba O O Po Po O", "tags": "10100011111111100111100011000101010111110011101110101110000000100111000011211211212212221111122212121121122211221111222221211221111121222221222111111111111111111111", "positions_angstrom": [[6.169, 5.447, 11.054], [4.009, 0.845, 5.923], [5.964, 9.78, 18.867], [4.506, 9.771, 6.038], [3.148, 3.468, 6.391], [2.521, 4.906, 6.987], [3.198, 4.942, 9.922], [8.247, 3.084, 9.077], [9.037, 7.417, 12.892], [6.372, 5.311, 15.086], [0.929, 7.49, 16.626], [3.618, 7.243, 17.672], [3.433, 6.355, 10.718], [7.822, 9.499, 11.815], [4.814, 1.521, 12.112], [4.399, 2.02, 8.283], [7.486, 9.611, 6.23], [5.265, 2.749, 9.459], [1.26, 7.791, 14.127], [1.72, 4.378, 10.348], [5.582, 0.088, 12.553], [7.993, 0.663, 6.088], [10.472, 0.589, 6.473], [8.596, 8.468, 5.815], [6.213, 9.531, 11.502], [7.85, 7.279, 10.412], [9.773, 7.464, 6.371], [3.448, 8.718, 5.327], [9.188, 4.302, 8.501], [1.77, 9.18, 13.376], [3.411, 1.947, 6.986], [8.697, 8.12, 11.509], [0.634, 7.739, 5.482], [0.048, 7.676, 18.0], [2.069, 1.305, 7.644], [5.142, 2.658, 13.27], [2.472, 8.684, 11.974], [5.285, 2.986, 17.758], [1.039, 4.834, 11.834], [6.657, 3.263, 8.761], [2.666, 6.396, 6.279], [0.243, 10.16, 8.868], [9.979, 8.582, 10.646], [9.956, 4.511, 11.759], [1.808, 4.0, 12.92], [9.349, 5.873, 6.298], [5.906, 9.882, 9.941], [2.194, 7.384, 11.051], [1.675, 7.907, 9.598], [8.902, 1.745, 8.367], [5.662, 1.865, 10.743], [9.834, 4.478, 7.012], [4.298, 3.82, 10.216], [8.892, 3.357, 12.112], [8.398, 2.854, 10.652], [1.863, 9.152, 7.167], [10.144, 7.732, 7.948], [6.03, 9.548, 5.457], [9.42, 3.087, 6.207], [0.948, 4.583, 7.161], [9.185, 1.55, 6.766], [3.348, 5.159, 8.344], [6.252, 6.938, 10.491], [7.209, 9.273, 7.792], [2.166, 7.961, 6.053], [9.688, 2.108, 12.77], [0.222, 8.533, 9.233], [7.705, 3.872, 13.093], [1.078, 0.036, 7.529], [4.611, 9.432, 7.636], [5.838, 8.989, 8.59], [5.655, 7.423, 8.979], [8.233, 8.602, 19.701], [0.521, 9.161, 18.584], [1.673, 4.315, 24.621], [4.667, 1.838, 16.784], [4.863, 8.073, 15.266], [4.112, 0.806, 24.67], [5.108, 6.24, 16.501], [10.271, 5.307, 15.124], [1.708, 2.568, 22.664], [2.777, 7.677, 20.308], [1.672, 0.814, 24.617], [6.924, 7.809, 24.621], [5.66, 8.057, 20.898], [5.549, 4.309, 23.147], [0.301, 4.311, 23.145], [8.218, 6.058, 24.245], [0.293, 6.37, 18.914], [6.77, 2.555, 20.36], [10.085, 2.354, 18.341], [2.792, 7.932, 15.903], [9.042, 7.54, 17.35], [4.114, 4.308, 24.671], [5.549, 0.807, 23.148], [9.362, 0.81, 24.673], [0.373, 7.81, 21.107], [1.71, 9.559, 22.663], [6.823, 2.957, 18.229], [9.365, 4.31, 24.671], [6.966, 9.712, 15.917], [6.183, 7.216, 17.948], [9.681, 2.562, 22.855], [2.198, 2.04, 19.664], [3.813, 9.738, 16.984], [8.216, 9.557, 24.246], [9.686, 9.563, 22.857], [4.432, 2.557, 22.858], [7.071, 9.88, 20.606], [8.243, 1.092, 20.51], [6.959, 6.06, 22.662], [9.684, 6.06, 22.852], [3.01, 4.828, 20.199], [10.353, 0.637, 17.226], [0.432, 4.248, 21.021], [10.028, 2.45, 20.29], [8.214, 2.559, 24.248], [4.434, 9.556, 22.855], [6.96, 9.554, 22.664], [6.924, 4.312, 24.618], [1.674, 7.808, 24.615], [4.461, 8.316, 19.232], [1.71, 6.056, 22.659], [3.259, 0.997, 18.192], [4.603, 2.436, 19.174], [4.434, 6.057, 22.855], [0.298, 0.813, 23.148], [5.665, 0.906, 21.096], [0.4, 0.647, 21.019], [5.482, 3.988, 21.061], [7.529, 8.93, 17.76], [3.438, 3.084, 20.764], [9.366, 7.808, 24.668], [8.627, 0.039, 17.847], [0.301, 7.809, 23.143], [5.552, 7.807, 23.148], [2.965, 6.057, 24.243], [2.964, 2.559, 24.246], [4.114, 7.807, 24.671], [1.504, 6.061, 20.513], [2.966, 9.556, 24.245], [6.958, 2.558, 22.665], [6.921, 0.808, 24.618], [1.441, 9.408, 20.491], [3.19, 9.978, 19.534], [8.654, 3.917, 16.669], [1.788, 1.268, 16.973], [1.171, 1.572, 10.967], [9.355, 0.411, 14.115], [8.415, 3.676, 20.331], [9.693, 1.804, 15.573], [3.343, 6.077, 15.4], [5.831, 4.68, 13.15], [1.111, 6.452, 11.796], [2.135, 3.776, 15.321], [0.599, 10.272, 12.997], [4.794, 4.436, 17.307], [2.822, 9.613, 14.506], [7.782, 6.176, 20.241], [3.286, 1.241, 11.912], [10.274, 9.793, 15.568], [5.059, 10.121, 15.357], [9.891, 7.242, 14.92], [5.666, 7.996, 11.636]]}, "structure_after_r2SCAN": {"cell_angstrom": [10.5, 10.5, 30.0], "elements": "O O O Si O Si Si Si O O O O O O Si O Si Si O O O O O O Si O Si O O Si Si Si O Si O O O Si Si O O O O O O O O Si O O O Si O Si O O O O O O Si O Si O Si O Si O Si O Si O O O O O O O Hf O O O O O O Hf Hf Hf O Hf O Hf O O Hf O O O O O O O O O O Hf O O Hf O O O O Hf O Hf Hf O O O O Hf O Hf O O Hf O O O Hf Hf O O Hf Hf Hf Hf O Hf Hf O O Hf O Ba O Ba Po O O O Po O Ba O O O Ba O O Po Po O", "tags": "10100011111111100111100011000101010111110011101110101110000000100111000011211211212212221111122212121121122211221111222221211221111121222221222111111111111111111111", "positions_angstrom": [[6.192, 5.433, 11.01], [4.009, 0.845, 5.923], [5.627, 9.725, 18.674], [4.506, 9.771, 6.038], [3.148, 3.468, 6.391], [2.521, 4.906, 6.987], [3.21, 4.943, 9.922], [8.257, 3.08, 9.084], [8.972, 7.298, 12.827], [6.344, 5.335, 14.925], [0.775, 7.488, 16.542], [3.418, 6.98, 17.465], [3.443, 6.359, 10.713], [7.863, 9.475, 11.791], [4.857, 1.497, 12.11], [4.399, 2.02, 8.283], [7.486, 9.611, 6.23], [5.277, 2.748, 9.452], [1.077, 7.751, 14.038], [1.736, 4.364, 10.311], [5.626, 0.063, 12.521], [7.993, 0.663, 6.088], [10.472, 0.589, 6.473], [8.596, 8.468, 5.815], [6.259, 9.504, 11.482], [7.859, 7.29, 10.341], [9.773, 7.464, 6.371], [3.448, 8.718, 5.327], [9.188, 4.302, 8.501], [1.596, 9.15, 13.322], [3.411, 1.947, 6.986], [8.704, 8.08, 11.476], [0.634, 7.739, 5.482], [-0.113, 7.67, 17.903], [2.069, 1.305, 7.644], [5.24, 2.605, 13.26], [2.351, 8.694, 11.928], [5.056, 2.824, 17.382], [1.033, 4.8, 11.789], [6.67, 3.256, 8.756], [2.666, 6.396, 6.279], [0.243, 10.16, 8.868], [10.014, 8.532, 10.648], [9.95, 4.511, 11.689], [1.762, 3.922, 12.868], [9.349, 5.873, 6.298], [5.908, 9.877, 9.936], [2.177, 7.368, 11.021], [1.689, 7.873, 9.545], [8.902, 1.745, 8.367], [5.668, 1.849, 10.72], [9.834, 4.478, 7.012], [4.321, 3.828, 10.212], [8.908, 3.356, 12.099], [8.425, 2.808, 10.645], [1.863, 9.152, 7.167], [10.144, 7.732, 7.948], [6.03, 9.548, 5.457], [9.42, 3.087, 6.207], [0.948, 4.583, 7.161], [9.185, 1.55, 6.766], [3.348, 5.159, 8.344], [6.273, 6.92, 10.464], [7.209, 9.273, 7.792], [2.166, 7.961, 6.053], [9.702, 2.136, 12.796], [0.237, 8.529, 9.227], [7.696, 3.878, 13.024], [1.078, 0.036, 7.529], [4.611, 9.432, 7.636], [5.838, 8.989, 8.59], [5.655, 7.423, 8.979], [7.932, 8.739, 19.601], [0.279, 9.171, 18.497], [1.37, 4.311, 24.495], [4.592, 1.532, 16.529], [4.746, 7.909, 15.067], [3.809, 0.802, 24.545], [4.963, 6.136, 16.27], [10.1, 5.286, 15.098], [1.405, 2.564, 22.538], [2.685, 7.354, 20.237], [1.369, 0.811, 24.492], [6.622, 7.805, 24.496], [5.458, 8.041, 20.792], [5.247, 4.305, 23.022], [-0.002, 4.307, 23.02], [7.915, 6.054, 24.12], [0.108, 6.34, 18.8], [6.393, 2.606, 20.045], [10.027, 2.276, 18.435], [2.643, 7.794, 15.723], [8.866, 7.56, 17.293], [3.812, 4.304, 24.546], [5.246, 0.803, 23.023], [9.059, 0.806, 24.548], [0.183, 7.852, 20.953], [1.407, 9.555, 22.538], [6.569, 2.86, 17.91], [9.062, 4.306, 24.545], [6.828, 9.585, 15.738], [5.977, 7.144, 17.758], [9.378, 2.558, 22.73], [2.382, 1.148, 19.972], [3.718, 9.513, 16.758], [7.913, 9.553, 24.121], [9.383, 9.559, 22.732], [4.13, 2.553, 22.732], [6.623, 9.864, 20.474], [7.811, 1.158, 20.38], [6.657, 6.056, 22.536], [9.381, 6.056, 22.726], [2.44, 4.332, 20.077], [10.26, 0.559, 17.312], [-0.099, 4.28, 20.938], [9.534, 2.425, 20.318], [7.912, 2.556, 24.122], [4.131, 9.552, 22.73], [6.658, 9.55, 22.539], [6.621, 4.308, 24.492], [1.371, 7.804, 24.489], [4.295, 7.972, 19.067], [1.408, 6.052, 22.533], [3.322, 0.64, 18.117], [4.302, 2.452, 18.822], [4.132, 6.053, 22.729], [-0.004, 0.809, 23.022], [5.22, 0.988, 20.902], [0.009, 0.618, 20.898], [5.134, 3.922, 20.9], [7.331, 8.956, 17.638], [3.286, 2.728, 20.702], [9.063, 7.804, 24.542], [8.4, 0.098, 17.662], [-0.002, 7.805, 23.017], [5.25, 7.803, 23.022], [2.662, 6.053, 24.118], [2.661, 2.555, 24.121], [3.811, 7.803, 24.546], [1.332, 5.949, 20.409], [2.663, 9.552, 24.12], [6.655, 2.554, 22.539], [6.618, 0.804, 24.492], [1.272, 9.497, 20.397], [2.975, 9.465, 19.189], [8.671, 3.995, 16.983], [1.736, 1.122, 17.133], [1.176, 1.546, 11.046], [9.292, 0.509, 14.212], [8.016, 3.744, 19.899], [9.805, 1.862, 15.615], [3.195, 5.98, 15.128], [5.832, 4.628, 13.062], [1.114, 6.414, 11.756], [1.972, 3.687, 15.329], [0.443, 10.263, 12.986], [4.529, 4.201, 16.771], [2.679, 9.559, 14.418], [8.029, 6.298, 20.358], [3.324, 1.224, 11.951], [10.159, 9.788, 15.567], [4.926, 9.968, 15.176], [9.721, 7.198, 14.862], [5.709, 7.974, 11.627]]}, "run_times": ["melt and quench of 2 cells with the learned potential PET-MAD, 64 runs (164 atoms): 2,503 to 6,316 s each on 4 vCPUs (AMD EPYC, Intel Xeon).", "r²SCAN relaxation, 127 runs (164 atoms): 469 to 2,619 s each on 16 vCPUs (AMD EPYC, Intel Xeon).", "HSE06 single point, 4 runs (164 atoms): 750 to 1,124 s each on 16 vCPUs (AMD EPYC, Intel Xeon)."]}